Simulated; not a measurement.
{"formula": "Cs2MgH4", "space_group": "I4/mmm", "property": "spin–orbit splittings at the band edges", "method": {"name": "r²SCAN with spin–orbit coupling", "program": "dft", "known_error": "In our tests on 11 semiconductors with no atom heavier than tellurium, r²SCAN's split-off energies were typically 5% under the measured ones (in Carrier and Wei, arXiv:cond-mat/0403409), while its gaps are usually too narrow, and its spin splittings have had only one test against measurement (Sakano et al., arXiv:1205.3005)."}, "notes": ["The bands, and so the gap, were made self-consistent with spin–orbit coupling, with no atom moved.", "The crystal has an inversion, which with time reversal keeps every level twofold, so no band's spins are split.", "Coordinates of k are in the reciprocal axes of the conventional cell.", "The remaining notes are on the crystal's structure and ground state.", "The measured crystal that matches it was made under high pressure, and may be only metastable at normal pressure.", "The gap in r²SCAN is typically 20 to 30% too narrow, by our tests."], "values": {"r²SCAN_gap_without_the_coupling_eV": 3.53, "r²SCAN_gap_with_the_coupling_eV": 3.53, "valence_top_at": "near k = (0.33, 0, 0)", "conduction_bottom_at": "near k = (0.24, 0.24, 0)", "valence_spin_splitting_meV": 0, "valence_spin_splitting_coefficient_α_eV_Å": 0, "conduction_spin_splitting_meV": 0, "conduction_spin_splitting_coefficient_α_eV_Å": 0}, "structure": {"cell": {"a": 4.291, "c": 14.844}, "sites": [["Cs", "4e", 0, 0, 0.3535], ["Mg", "2a", 0, 0, 0], ["H", "4c", 0, 0.5, 0], ["H", "4e", 0, 0, 0.1305]], "relaxed_in": "r²SCAN", "starting_structure": "a measured one, of the deuterated compound, from the Crystallography Open Database"}, "ground_state": {"method": "r²SCAN", "program": "dft", "energy_above_hull_meV_per_atom": 6, "magnetic_order": "none"}, "notes_on_the_results": {"notes": ["Without the coupling, neither edge is a threefold level that lies clear of the other bands, so no split-off energy is given."]}, "run_times": {"this_property": ["r²SCAN+SOC single point with band energies (7 atoms, 64 k-points, with a search for the band edges over many further k-points): 5 s on 16 vCPUs (AMD EPYC)."]}}